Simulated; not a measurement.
{"formula": "Y2ScAgC", "space_group": "P4/mmm", "property": "magnetic ground state among collinear orders", "method": {"name": "r²SCAN", "program": "dft", "known_error": "On metals with no moment on V to Ni or in an f shell in our tests, it told rightly whether a magnet has a net moment or is an antiferromagnet in 4 of 7, gave moments to 7 of 18 that have no magnetic order, and made weak magnets' moments several times too large. Its competing phases and elements may have used any of our builds. Put on one zero, their energies agreed within 0.13 meV per atom in nine of ten, but about one magnetic run in fifty ended in another state."}, "notes": ["The moments are spins alone, and a site's is that within a sphere whose radius is about 0.4 of its atom's shortest bond."], "caution": "Some of these results are doubtful; see the notes after them.", "structure": {"cell": {"a": 4.948, "c": 4.434}, "sites": [["Y", "2e", 0, 0.5, 0.5], ["Sc", "1a", 0, 0, 0], ["Ag", "1c", 0.5, 0.5, 0], ["C", "1b", 0, 0, 0.5]], "relaxed_in": "r²SCAN", "starting_structure": "a calculated one from the Alexandria database"}, "values": {"magnetic_order": "ferromagnetic", "kind_of_order_is_decided_in_this_method": false, "net_moment_μB_per_formula_unit": 0.72, "magnetisation_T": 0.078, "site_moments_μB": {"Y": 0.04, "Sc": 0.08, "Ag": 0.07}, "spin_polarisation_at_fermi_level_percent": -30, "list_of_orders": [{"order": "parallel spins", "energy_meV_per_magnetic_atom": 0}, {"order": "no moments", "energy_meV_per_magnetic_atom": 4.8}]}, "ground_state": {"method": "r²SCAN", "program": "dft", "energy_above_hull_meV_per_atom": 62}, "notes_on_the_results": {"notes": ["By their coarse meshes of k-points, the list's energies can be several meV off.", "The polarisation is averaged over about 0.1 eV, and is negative since it favours the minority spin.", "The magnetic order is undecided, since no order with opposed spins was tried. The values are for parallel spins. DFT often gives a metal weak moments that the real one lacks, so this one's may not be real.", "This is the lowest state found from two collinear starts. The list's distances and energies, per Y or Sc or Ag atom, are from rougher runs with fewer k-points, on the structure relaxed from parallel spins. With the two compared states relaxed and with the full k-points, the best other state lies 4.8 meV per Y or Sc or Ag atom higher."]}}